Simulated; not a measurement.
{"formula": "KNaAg2I4", "space_group": "I222", "property": "spin–orbit splittings at the band edges", "method": {"name": "r²SCAN with spin–orbit coupling", "program": "dft", "known_error": "In our tests on 11 semiconductors with no atom heavier than tellurium, r²SCAN's split-off energies were typically 5% under the measured ones (in Carrier and Wei, arXiv:cond-mat/0403409), while its gaps are usually too narrow, and its spin splittings have had only one test against measurement (Sakano et al., arXiv:1205.3005)."}, "notes": ["The bands, and so the gap, were made self-consistent with spin–orbit coupling, with no atom moved.", "Coordinates of k are in the reciprocal axes of the conventional cell.", "The remaining notes are on the crystal's structure and ground state.", "r²SCAN+rVV10 puts Cu's and Ag's filled d levels too high, so such a compound's gap is typically 1 to 2 eV too narrow, and can close."], "values": {"r²SCAN_gap_without_the_coupling_eV": 1.99, "r²SCAN_gap_with_the_coupling_eV": 1.94, "valence_top_at": "zone-boundary point k = (0, 0, 1)", "conduction_bottom_at": "Γ", "valence_spin_splitting_meV": 0, "valence_spin_splitting_coefficient_α_eV_Å": 0.08, "conduction_spin_splitting_meV": 0, "conduction_spin_splitting_coefficient_α_eV_Å": 0.09}, "structure": {"cell": {"a": 7.93, "b": 8.361, "c": 8.729}, "sites": [["K", "2a", 0, 0, 0], ["Na", "2c", 0, 0, 0.5], ["Ag", "4j", 0, 0.5, 0.1653], ["I", "8k", 0.2421, 0.2076, 0.3169]], "relaxed_in": "r²SCAN+rVV10", "starting_structure": "a calculated one from the Alexandria database"}, "ground_state": {"method": "r²SCAN+rVV10", "program": "dft", "energy_above_hull_meV_per_atom": 66, "magnetic_order": "none"}, "notes_on_the_results": {"notes": ["Without the coupling, neither edge is a threefold level that lies clear of the other bands, so no split-off energy is given.", "Spins at the valence edge: the band's two branches lie within 1 meV of each other. Near the zone-boundary point k = (0, 0, 1) they part by 2αk, with a linear coefficient α of 0.08 eV Å along [1 0 0], under 0.05 along [0 1 0], and next to nothing at right angles to both. The spins turn the opposite way to k as k goes round the point, in Dresselhaus's pattern. Their component along any one axis makes up at most 82% of their squared length, with each direction of k weighted by its splitting squared. Rashba's pattern makes up 0% of the spins' squared length, with the same weights.", "Spins at the conduction edge: the band's two branches lie within 1 meV of each other. Near Γ they part by 2αk, with a linear coefficient α of 0.09 eV Å along [1 0 0] and under 0.05 across it. The spins point towards the point or away from it, in a radial pattern, one way where k lies along [1 0 0] and the other way where it lies across that. Their component along any one axis makes up at most 77% of their squared length, with each direction of k weighted by its splitting squared. Rashba's pattern makes up 0% of the spins' squared length, with the same weights."]}, "run_times": {"this_property": ["r²SCAN single point, 2 runs (8 atoms): 14 s (32 k-points) and 29 s (5×5×5 k-mesh) on 4 vCPUs (Intel Xeon).", "r²SCAN single point with band energies, 2 runs (8 atoms, 32 k-points): 24 s (bands at 15 k-points) and 35 s (bands at 55 k-points) on 4 vCPUs (Intel Xeon).", "r²SCAN+SOC single point with band energies (8 atoms, 32 k-points, with a search for the band edges over many further k-points): 53 s on 16 vCPUs (Intel Xeon).", "Together these used 21 vCPU-minutes."]}}